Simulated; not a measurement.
{"material": "amorphous Nd₂Zr₂O₇ on 4H-SiC", "family": "amorphous insulators on GaN and silicon carbide", "design": {"channel": "4H-SiC", "host": "Nd", "guest": "Zr", "share": 0.5, "nitrogen": 0}, "what": "one periodic stack of partly crystallised Nd₂Zr₂O₇ and 4H-SiC(0001), with two interfaces", "formula": "Nd16Zr16C120H24O68Si120", "method": "Quenched from the melt with the learned potential PET-MAD, and partly relaxed in r²SCAN (our DFT code) with the channel's inner planes held. The barriers use this stack's line-up, HSE06 edges for the channel, and dielectric-dependent PBE0 edges for the vibrating glass. The channel is two mirrored halves, whose backs are capped with hydrogen and face each other across a gap.", "check_against_measurements": {"summary": "Barriers for holes were compared with 18 photoemission values from three groups, mostly of simple oxides on GaN. A change of insulator within one group's values was 0.63 eV off, against 1.03 eV for predicting no change, but among the metal oxides alone it was hardly better than predicting no change. Barriers for electrons failed the same check (1.6 eV off, no better than no change), and oxynitrides, the interface's own dipole and the other properties are unchecked.", "properties": {"barrier for holes": {"bar": "missed, with an error in a change of 0.63 eV, where 0.5 was allowed and predicting no change gives 1.03", "least_change_taken_as_resolved": "0.65 eV"}}, "failed": {"barrier for electrons": "an error in a change of 1.63 eV, against a bar of 0.50 and 1.60 for predicting no change"}}, "known_limit": "Against 12 measured cases on GaN and SiC, ten of this method's conduction edges were within about 0.8 eV, as often high as low. MgO's was about 3 eV too low, and that of an oxide of Al and Ti 1.5 eV too high. So a change in the barrier for electrons between insulators was no better than predicting none. Where our DFT code holds a lanthanide's 4f shell in the core, it uses pslibrary's PAW files with an added f projector. That projector was set by agreement with VASP, so a repeat in VASP isn't wholly independent.", "caveats": ["The learned potential treated Nd as La. DFT has Nd with its 4f shell in the core, so the edges leave out any 4f levels.", "By our own rule, a cell is partly crystallised if its cations' strongest Bragg peak is over half a perfect crystal's. Glassy ones have 0.15 to 0.4 of it, and some lie between.", "The hybrid's gaps of these glasses can miss those of real films by about 2 eV either way. Silica's is 9.9 eV against a measured 8.9 (Afanas'ev and Stesmans, 2000), and MgO's barriers on GaN are 2.3 eV for holes and 0.1 for electrons, against a measured 1.2 and 2.8 (Supardan and colleagues, 2019)."], "quench_ps": 13.8, "partly_crystallised": true, "strongest_bragg_peak_of_the_cations": 0.502, "barriers_ev": {"electrons": 0.164, "holes": 2.242}, "r2scan_gap_at_one_k_point_ev": 2.616, "largest_force_left_ev_angstrom": 0.101, "structure_from_learned_potential": {"lattice_angstrom": [[9.228, 5.328, 0.0], [-9.228, 5.328, 0.0], [0.0, 0.0, 45.103]], "sites_fractional": [["Si", 0.0014, 0.5018, 0.6074], ["Si", 0.1692, 0.8359, 0.6077], ["Si", 0.9953, 0.9942, 0.6092], ["Si", 0.1674, 0.3335, 0.6083], ["Si", 0.3346, 0.6708, 0.6072], ["Si", 0.3372, 0.1697, 0.6081], ["Si", 0.4981, 0.4992, 0.6079], ["Si", 0.6653, 0.8337, 0.6083], ["Si", 0.5023, 0.0043, 0.6055], ["Si", 0.6677, 0.3352, 0.608], ["Si", 0.8329, 0.6652, 0.6082], ["Si", 0.8329, 0.1681, 0.6082], ["C", 0.1669, 0.6684, 0.5938], ["C", 0.3346, 0.003, 0.5932], ["C", 0.1655, 0.1642, 0.5954], ["C", 0.3329, 0.5008, 0.5939], ["C", 0.5022, 0.8363, 0.5934], ["C", 0.5017, 0.3351, 0.5939], ["C", 0.6661, 0.6674, 0.5946], ["C", 0.8325, 0.0006, 0.5947], ["C", 0.6696, 0.1706, 0.5933], ["C", 0.8335, 0.5003, 0.5939], ["C", 0.9996, 0.8321, 0.5944], ["C", 0.0004, 0.3332, 0.5944], ["Si", 0.1664, 0.6669, 0.5519], ["Si", 0.3333, 0.0006, 0.5516], ["Si", 0.1663, 0.1659, 0.5525], ["Si", 0.3331, 0.4999, 0.552], ["Si", 0.5005, 0.8336, 0.5516], ["Si", 0.5003, 0.3336, 0.5519], ["Si", 0.6664, 0.6669, 0.5522], ["Si", 0.8331, 0.0002, 0.5522], ["Si", 0.6676, 0.1677, 0.5516], ["Si", 0.8332, 0.5001, 0.5519], ["Si", 0.9999, 0.8331, 0.5522], ["Si", 0.0001, 0.3331, 0.5521], ["C", 0.1667, 0.5, 0.5379], ["C", 0.3333, 0.8333, 0.5379], ["C", 0.1667, 1.0, 0.5379], ["C", 0.3333, 0.3333, 0.5379], ["C", 0.5, 0.6667, 0.5379], ["C", 0.5, 0.1667, 0.5379], ["C", 0.6667, 0.5, 0.5379], ["C", 0.8333, 0.8333, 0.5379], ["C", 0.6667, 1.0, 0.5379], ["C", 0.8333, 0.3333, 0.5379], ["C", 0.0, 0.6667, 0.5379], ["C", 0.0, 0.1667, 0.5379], ["Si", 0.1667, 0.5, 0.4959], ["Si", 0.3333, 0.8333, 0.4959], ["Si", 0.1667, 1.0, 0.4959], ["Si", 0.3333, 0.3333, 0.4959], ["Si", 0.5, 0.6667, 0.4959], ["Si", 0.5, 0.1667, 0.4959], ["Si", 0.6667, 0.5, 0.4959], ["Si", 0.8333, 0.8333, 0.4959], ["Si", 0.6667, 1.0, 0.4959], ["Si", 0.8333, 0.3333, 0.4959], ["Si", 0.0, 0.6667, 0.4959], ["Si", 0.0, 0.1667, 0.4959], ["C", 0.1667, 0.6667, 0.482], ["C", 0.3333, 0.0, 0.482], ["C", 0.1667, 0.1667, 0.482], ["C", 0.3333, 0.5, 0.482], ["C", 0.5, 0.8333, 0.482], ["C", 0.5, 0.3333, 0.482], ["C", 0.6667, 0.6667, 0.482], ["C", 0.8333, 0.0, 0.482], ["C", 0.6667, 0.1667, 0.482], ["C", 0.8333, 0.5, 0.482], ["C", 0.0, 0.8333, 0.482], ["C", 0.0, 0.3333, 0.482], ["Si", 0.1667, 0.6667, 0.4401], ["Si", 0.3333, 0.0, 0.4401], ["Si", 0.1667, 0.1667, 0.4401], ["Si", 0.3333, 0.5, 0.4401], ["Si", 0.5, 0.8333, 0.4401], ["Si", 0.5, 0.3333, 0.4401], ["Si", 0.6667, 0.6667, 0.4401], ["Si", 0.8333, 0.0, 0.4401], ["Si", 0.6667, 0.1667, 0.4401], ["Si", 0.8333, 0.5, 0.4401], ["Si", 0.0, 0.8333, 0.4401], ["Si", 0.0, 0.3333, 0.4401], ["C", 1.0, 0.5, 0.4263], ["C", 0.1667, 0.8333, 0.4263], ["C", 0.0, 0.0, 0.4263], ["C", 0.1667, 0.3333, 0.4263], ["C", 0.3333, 0.6667, 0.4263], ["C", 0.3333, 0.1667, 0.4263], ["C", 0.5, 0.5, 0.4263], ["C", 0.6667, 0.8333, 0.4263], ["C", 0.5, 1.0, 0.4263], ["C", 0.6667, 0.3333, 0.4263], ["C", 0.8333, 0.6667, 0.4263], ["C", 0.8333, 0.1667, 0.4263], ["Si", 1.0, 0.5, 0.3843], ["Si", 0.1667, 0.8333, 0.3843], ["Si", 0.0, 0.0, 0.3843], ["Si", 0.1667, 0.3333, 0.3843], ["Si", 0.3333, 0.6667, 0.3843], ["Si", 0.3333, 0.1667, 0.3843], ["Si", 0.5, 0.5, 0.3843], ["Si", 0.6667, 0.8333, 0.3843], ["Si", 0.5, 1.0, 0.3843], ["Si", 0.6667, 0.3333, 0.3843], ["Si", 0.8333, 0.6667, 0.3843], ["Si", 0.8333, 0.1667, 0.3843], ["C", 0.1667, 0.6667, 0.3703], ["C", 0.3333, 0.0, 0.3703], ["C", 0.1667, 0.1667, 0.3703], ["C", 0.3333, 0.5, 0.3703], ["C", 0.5, 0.8333, 0.3703], ["C", 0.5, 0.3333, 0.3703], ["C", 0.6667, 0.6667, 0.3703], ["C", 0.8333, 0.0, 0.3703], ["C", 0.6667, 0.1667, 0.3703], ["C", 0.8333, 0.5, 0.3703], ["C", 0.0, 0.8333, 0.3703], ["C", 0.0, 0.3333, 0.3703], ["H", 0.1667, 0.6667, 0.3466], ["H", 0.3333, 0.0, 0.3466], ["H", 0.1667, 0.1667, 0.3466], ["H", 0.3333, 0.5, 0.3466], ["H", 0.5, 0.8333, 0.3466], ["H", 0.5, 0.3333, 0.3466], ["H", 0.6667, 0.6667, 0.3466], ["H", 0.8333, 0.0, 0.3466], ["H", 0.6667, 0.1667, 0.3466], ["H", 0.8333, 0.5, 0.3466], ["H", 0.0, 0.8333, 0.3466], ["H", 0.0, 0.3333, 0.3466], ["Si", 0.9975, 0.5, 0.9998], ["Si", 0.1665, 0.8326, 0.9996], ["Si", 0.0011, 0.0012, 0.9993], ["Si", 0.1674, 0.3398, 0.0017], ["Si", 0.333, 0.6667, 0.0004], ["Si", 0.3332, 0.1695, 0.9986], ["Si", 0.4993, 0.5015, 0.999], ["Si", 0.6672, 0.8317, 0.9998], ["Si", 0.5085, 0.001, 0.0006], ["Si", 0.6666, 0.3323, 0.9991], ["Si", 0.8312, 0.6654, 0.9993], ["Si", 0.8386, 0.1718, 0.0009], ["C", 0.1654, 0.6667, 0.0137], ["C", 0.3359, 0.0011, 0.0122], ["C", 0.1666, 0.1683, 0.0134], ["C", 0.3361, 0.5029, 0.0146], ["C", 0.5013, 0.8321, 0.0141], ["C", 0.5001, 0.3342, 0.0127], ["C", 0.6672, 0.6663, 0.0136], ["C", 0.8341, 0.0002, 0.0134], ["C", 0.6698, 0.1692, 0.0143], ["C", 0.8319, 0.5004, 0.0134], ["C", 0.9995, 0.8332, 0.013], ["C", 0.0008, 0.3379, 0.0151], ["Si", 0.1662, 0.6665, 0.0557], ["Si", 0.3337, 0.0002, 0.0552], ["Si", 0.1666, 0.1667, 0.0556], ["Si", 0.3343, 0.5008, 0.056], ["Si", 0.5003, 0.8329, 0.0559], ["Si", 0.4999, 0.3335, 0.0552], ["Si", 0.6667, 0.6665, 0.0556], ["Si", 0.8336, 0.9999, 0.0556], ["Si", 0.6672, 0.1674, 0.0559], ["Si", 0.8329, 0.5, 0.0556], ["Si", 0.9997, 0.8331, 0.0555], ["Si", 0.9999, 0.3344, 0.0563], ["C", 0.1667, 0.5, 0.0697], ["C", 0.3333, 0.8333, 0.0697], ["C", 0.1667, 1.0, 0.0697], ["C", 0.3333, 0.3333, 0.0697], ["C", 0.5, 0.6667, 0.0697], ["C", 0.5, 0.1667, 0.0697], ["C", 0.6667, 0.5, 0.0697], ["C", 0.8333, 0.8333, 0.0697], ["C", 0.6667, 1.0, 0.0697], ["C", 0.8333, 0.3333, 0.0697], ["C", 0.0, 0.6667, 0.0697], ["C", 0.0, 0.1667, 0.0697], ["Si", 0.1667, 0.5, 0.1117], ["Si", 0.3333, 0.8333, 0.1117], ["Si", 0.1667, 1.0, 0.1117], ["Si", 0.3333, 0.3333, 0.1117], ["Si", 0.5, 0.6667, 0.1117], ["Si", 0.5, 0.1667, 0.1117], ["Si", 0.6667, 0.5, 0.1117], ["Si", 0.8333, 0.8333, 0.1117], ["Si", 0.6667, 1.0, 0.1117], ["Si", 0.8333, 0.3333, 0.1117], ["Si", 0.0, 0.6667, 0.1117], ["Si", 0.0, 0.1667, 0.1117], ["C", 0.1667, 0.6667, 0.1256], ["C", 0.3333, 0.0, 0.1256], ["C", 0.1667, 0.1667, 0.1256], ["C", 0.3333, 0.5, 0.1256], ["C", 0.5, 0.8333, 0.1256], ["C", 0.5, 0.3333, 0.1256], ["C", 0.6667, 0.6667, 0.1256], ["C", 0.8333, 0.0, 0.1256], ["C", 0.6667, 0.1667, 0.1256], ["C", 0.8333, 0.5, 0.1256], ["C", 0.0, 0.8333, 0.1256], ["C", 0.0, 0.3333, 0.1256], ["Si", 0.1667, 0.6667, 0.1675], ["Si", 0.3333, 0.0, 0.1675], ["Si", 0.1667, 0.1667, 0.1675], ["Si", 0.3333, 0.5, 0.1675], ["Si", 0.5, 0.8333, 0.1675], ["Si", 0.5, 0.3333, 0.1675], ["Si", 0.6667, 0.6667, 0.1675], ["Si", 0.8333, 0.0, 0.1675], ["Si", 0.6667, 0.1667, 0.1675], ["Si", 0.8333, 0.5, 0.1675], ["Si", 0.0, 0.8333, 0.1675], ["Si", 0.0, 0.3333, 0.1675], ["C", 1.0, 0.5, 0.1813], ["C", 0.1667, 0.8333, 0.1813], ["C", 0.0, 0.0, 0.1813], ["C", 0.1667, 0.3333, 0.1813], ["C", 0.3333, 0.6667, 0.1813], ["C", 0.3333, 0.1667, 0.1813], ["C", 0.5, 0.5, 0.1813], ["C", 0.6667, 0.8333, 0.1813], ["C", 0.5, 1.0, 0.1813], ["C", 0.6667, 0.3333, 0.1813], ["C", 0.8333, 0.6667, 0.1813], ["C", 0.8333, 0.1667, 0.1813], ["Si", 1.0, 0.5, 0.2233], ["Si", 0.1667, 0.8333, 0.2233], ["Si", 0.0, 0.0, 0.2233], ["Si", 0.1667, 0.3333, 0.2233], ["Si", 0.3333, 0.6667, 0.2233], ["Si", 0.3333, 0.1667, 0.2233], ["Si", 0.5, 0.5, 0.2233], ["Si", 0.6667, 0.8333, 0.2233], ["Si", 0.5, 1.0, 0.2233], ["Si", 0.6667, 0.3333, 0.2233], ["Si", 0.8333, 0.6667, 0.2233], ["Si", 0.8333, 0.1667, 0.2233], ["C", 0.1667, 0.6667, 0.2373], ["C", 0.3333, 0.0, 0.2373], ["C", 0.1667, 0.1667, 0.2373], ["C", 0.3333, 0.5, 0.2373], ["C", 0.5, 0.8333, 0.2373], ["C", 0.5, 0.3333, 0.2373], ["C", 0.6667, 0.6667, 0.2373], ["C", 0.8333, 0.0, 0.2373], ["C", 0.6667, 0.1667, 0.2373], ["C", 0.8333, 0.5, 0.2373], ["C", 0.0, 0.8333, 0.2373], ["C", 0.0, 0.3333, 0.2373], ["H", 0.1667, 0.6667, 0.261], ["H", 0.3333, 0.0, 0.261], ["H", 0.1667, 0.1667, 0.261], ["H", 0.3333, 0.5, 0.261], ["H", 0.5, 0.8333, 0.261], ["H", 0.5, 0.3333, 0.261], ["H", 0.6667, 0.6667, 0.261], ["H", 0.8333, 0.0, 0.261], ["H", 0.6667, 0.1667, 0.261], ["H", 0.8333, 0.5, 0.261], ["H", 0.0, 0.8333, 0.261], ["H", 0.0, 0.3333, 0.261], ["O", 0.9927, 0.4937, 0.6437], ["O", 0.1284, 0.4112, 0.7884], ["O", 0.9919, 0.6502, 0.9135], ["Zr", 0.4995, 0.2869, 0.8026], ["Zr", 0.3338, 0.0035, 0.6705], ["Nd", 0.0712, 0.1491, 0.6816], ["O", 0.0408, 0.6496, 0.8023], ["O", 0.2961, 0.773, 0.9097], ["O", 0.1627, 0.4407, 0.9083], ["O", 0.5198, 0.0606, 0.753], ["O", 0.0191, 0.9488, 0.839], ["O", 0.6114, 0.6044, 0.6967], ["O", 0.756, 0.6993, 0.7637], ["O", 0.6282, 0.1965, 0.8088], ["O", 0.4827, 0.1896, 0.7011], ["O", 0.8291, 0.8298, 0.9135], ["Zr", 0.7887, 0.7678, 0.6766], ["Nd", 0.8119, 0.9132, 0.8643], ["O", 0.9896, 0.5038, 0.9627], ["O", 0.3214, 0.6639, 0.9642], ["O", 0.5834, 0.8053, 0.7471], ["Nd", 0.6744, 0.1977, 0.8595], ["O", 0.8264, 0.6636, 0.9617], ["Nd", 0.5075, 0.522, 0.857], ["O", 0.4919, 0.2801, 0.8495], ["Nd", 0.5059, 0.5493, 0.7536], ["Zr", 0.5401, 0.3872, 0.6786], ["O", 0.7835, 0.9484, 0.6979], ["Nd", 0.3104, 0.5283, 0.678], ["O", 0.4991, 0.4755, 0.8047], ["Zr", 0.0399, 0.3216, 0.8717], ["O", 0.3554, 0.1765, 0.645], ["O", 0.3267, 0.1698, 0.9622], ["O", 0.6629, 0.5081, 0.9101], ["Zr", 0.0655, 0.3711, 0.7421], ["Zr", 0.1942, 0.5934, 0.8134], ["O", 0.0303, 0.3621, 0.6965], ["O", 0.8362, 0.0137, 0.7785], ["Zr", 0.8045, 0.4596, 0.9299], ["O", 0.7533, 0.6746, 0.8513], ["O", 0.5107, 0.0162, 0.642], ["Nd", 0.3744, 0.0087, 0.9329], ["O", 0.3556, 0.3508, 0.7014], ["Zr", 0.4131, 0.8083, 0.8716], ["Nd", 0.3466, 0.8045, 0.7404], ["Nd", 0.2846, 0.1167, 0.74], ["O", 0.3417, 0.6807, 0.6427], ["O", 0.2887, 0.1477, 0.7989], ["Nd", 0.1646, 0.2219, 0.931], ["O", 0.6674, 0.8245, 0.9631], ["O", 0.7439, 0.4298, 0.7001], ["O", 0.6739, 0.3333, 0.9628], ["O", 0.1648, 0.8571, 0.7487], ["Zr", 0.999, 0.8321, 0.9333], ["O", 0.9736, 0.9754, 0.6456], ["O", 0.8202, 0.1683, 0.6457], ["O", 0.8237, 0.3315, 0.9002], ["O", 0.2641, 0.8512, 0.8517], ["Zr", 0.1689, 0.597, 0.9333], ["O", 0.8919, 0.1718, 0.8412], ["O", 0.6018, 0.9343, 0.8464], ["O", 0.1657, 0.3567, 0.9663], ["Zr", 0.8527, 0.356, 0.673], ["Nd", 0.055, 0.1644, 0.805], ["O", 0.8259, 0.6622, 0.6445], ["O", 0.1594, 0.8285, 0.9625], ["O", 0.352, 0.6281, 0.8465], ["Nd", 0.2482, 0.0683, 0.8558], ["O", 0.1906, 0.0226, 0.6956], ["O", 0.3615, 0.7523, 0.7904], ["O", 0.9027, 0.8056, 0.7145], ["Nd", 0.9783, 0.6856, 0.8499], ["Nd", 0.6016, 0.9701, 0.7944], ["O", 0.0847, 0.1916, 0.7424], ["O", 0.1892, 0.2781, 0.8549], ["O", 0.7272, 0.1679, 0.6995], ["O", 0.876, 0.3773, 0.7484], ["O", 0.0065, 0.9966, 0.9624], ["Zr", 0.6565, 0.2512, 0.7329], ["O", 0.9475, 0.1362, 0.8996], ["O", 0.5322, 0.002, 0.9646], ["O", 0.6659, 0.8383, 0.6457], ["Zr", 0.7943, 0.885, 0.7427], ["O", 0.5387, 0.0277, 0.8958], ["O", 0.1683, 0.3311, 0.6447], ["Zr", 0.631, 0.6582, 0.9315], ["O", 0.4904, 0.4874, 0.6443], ["O", 0.1875, 0.8542, 0.6437], ["Nd", 0.7338, 0.0303, 0.9308], ["O", 0.502, 0.5141, 0.9628], ["O", 0.5444, 0.7159, 0.8969], ["Nd", 0.9414, 0.6569, 0.7531], ["O", 0.2607, 0.5476, 0.7331], ["O", 0.8524, 0.1814, 0.9652], ["O", 0.0468, 0.497, 0.8504], ["O", 0.5451, 0.3393, 0.7566], ["O", 0.6722, 0.3383, 0.645], ["Zr", 0.6382, 0.9877, 0.6737], ["O", 0.1571, 0.9909, 0.9073], ["O", 0.4397, 0.9003, 0.6929]]}, "structure_after_r2scan": {"lattice_angstrom": [[9.228, 5.328, 0.0], [-9.228, 5.328, 0.0], [0.0, 0.0, 45.103]], "sites_fractional": [["Si", 0.0014, 0.4996, 0.6077], ["Si", 0.1683, 0.8334, 0.608], ["Si", 0.9943, 0.9914, 0.6092], ["Si", 0.1654, 0.3283, 0.6088], ["Si", 0.3336, 0.6669, 0.6082], ["Si", 0.338, 0.1671, 0.6083], ["Si", 0.4965, 0.4957, 0.6087], ["Si", 0.6646, 0.831, 0.6084], ["Si", 0.5009, 0.0012, 0.6059], ["Si", 0.6676, 0.333, 0.6079], ["Si", 0.8326, 0.6626, 0.6079], ["Si", 0.8319, 0.165, 0.6081], ["C", 0.1669, 0.6663, 0.5942], ["C", 0.3339, 0.0001, 0.5933], ["C", 0.1654, 0.1612, 0.5956], ["C", 0.3314, 0.4971, 0.5946], ["C", 0.5007, 0.833, 0.5938], ["C", 0.5015, 0.3334, 0.594], ["C", 0.6646, 0.6643, 0.5949], ["C", 0.8318, 0.9982, 0.5946], ["C", 0.6682, 0.1676, 0.5935], ["C", 0.8338, 0.4983, 0.5938], ["C", 0.9991, 0.8299, 0.5943], ["C", 0.0, 0.3308, 0.5945], ["Si", 0.1665, 0.6666, 0.5521], ["Si", 0.3332, 0.0001, 0.5517], ["Si", 0.1663, 0.1653, 0.5526], ["Si", 0.3328, 0.4992, 0.5524], ["Si", 0.5002, 0.8331, 0.5519], ["Si", 0.5003, 0.3334, 0.552], ["Si", 0.6659, 0.6661, 0.5524], ["Si", 0.833, 0.9998, 0.5522], ["Si", 0.6673, 0.1672, 0.5517], ["Si", 0.8333, 0.4997, 0.552], ["Si", 0.9999, 0.8327, 0.5522], ["Si", 0.0, 0.3327, 0.5522], ["C", 0.1667, 0.5, 0.5379], ["C", 0.3333, 0.8333, 0.5379], ["C", 0.1667, 1.0, 0.5379], ["C", 0.3333, 0.3333, 0.5379], ["C", 0.5, 0.6667, 0.5379], ["C", 0.5, 0.1667, 0.5379], ["C", 0.6667, 0.5, 0.5379], ["C", 0.8333, 0.8333, 0.5379], ["C", 0.6667, 1.0, 0.5379], ["C", 0.8333, 0.3333, 0.5379], ["C", 0.0, 0.6667, 0.5379], ["C", 0.0, 0.1667, 0.5379], ["Si", 0.1667, 0.5, 0.4959], ["Si", 0.3333, 0.8333, 0.4959], ["Si", 0.1667, 1.0, 0.4959], ["Si", 0.3333, 0.3333, 0.4959], ["Si", 0.5, 0.6667, 0.4959], ["Si", 0.5, 0.1667, 0.4959], ["Si", 0.6667, 0.5, 0.4959], ["Si", 0.8333, 0.8333, 0.4959], ["Si", 0.6667, 1.0, 0.4959], ["Si", 0.8333, 0.3333, 0.4959], ["Si", 0.0, 0.6667, 0.4959], ["Si", 0.0, 0.1667, 0.4959], ["C", 0.1667, 0.6667, 0.482], ["C", 0.3333, 0.0, 0.482], ["C", 0.1667, 0.1667, 0.482], ["C", 0.3333, 0.5, 0.482], ["C", 0.5, 0.8333, 0.482], ["C", 0.5, 0.3333, 0.482], ["C", 0.6667, 0.6667, 0.482], ["C", 0.8333, 0.0, 0.482], ["C", 0.6667, 0.1667, 0.482], ["C", 0.8333, 0.5, 0.482], ["C", 0.0, 0.8333, 0.482], ["C", 0.0, 0.3333, 0.482], ["Si", 0.1667, 0.6667, 0.4401], ["Si", 0.3333, 0.0, 0.4401], ["Si", 0.1667, 0.1667, 0.4401], ["Si", 0.3333, 0.5, 0.4401], ["Si", 0.5, 0.8333, 0.4401], ["Si", 0.5, 0.3333, 0.4401], ["Si", 0.6667, 0.6667, 0.4401], ["Si", 0.8333, 0.0, 0.4401], ["Si", 0.6667, 0.1667, 0.4401], ["Si", 0.8333, 0.5, 0.4401], ["Si", 0.0, 0.8333, 0.4401], ["Si", 0.0, 0.3333, 0.4401], ["C", 1.0, 0.5, 0.4263], ["C", 0.1667, 0.8333, 0.4263], ["C", 0.0, 0.0, 0.4263], ["C", 0.1667, 0.3333, 0.4263], ["C", 0.3333, 0.6667, 0.4263], ["C", 0.3333, 0.1667, 0.4263], ["C", 0.5, 0.5, 0.4263], ["C", 0.6667, 0.8333, 0.4263], ["C", 0.5, 1.0, 0.4263], ["C", 0.6667, 0.3333, 0.4263], ["C", 0.8333, 0.6667, 0.4263], ["C", 0.8333, 0.1667, 0.4263], ["Si", 1.0, 0.5, 0.3843], ["Si", 0.1667, 0.8333, 0.3843], ["Si", 0.0, 0.0, 0.3843], ["Si", 0.1667, 0.3333, 0.3843], ["Si", 0.3333, 0.6667, 0.3843], ["Si", 0.3333, 0.1667, 0.3843], ["Si", 0.5, 0.5, 0.3843], ["Si", 0.6667, 0.8333, 0.3843], ["Si", 0.5, 1.0, 0.3843], ["Si", 0.6667, 0.3333, 0.3843], ["Si", 0.8333, 0.6667, 0.3843], ["Si", 0.8333, 0.1667, 0.3843], ["C", 0.1667, 0.6667, 0.3703], ["C", 0.3333, 0.0, 0.3703], ["C", 0.1667, 0.1667, 0.3703], ["C", 0.3333, 0.5, 0.3703], ["C", 0.5, 0.8333, 0.3703], ["C", 0.5, 0.3333, 0.3703], ["C", 0.6667, 0.6667, 0.3703], ["C", 0.8333, 0.0, 0.3703], ["C", 0.6667, 0.1667, 0.3703], ["C", 0.8333, 0.5, 0.3703], ["C", 0.0, 0.8333, 0.3703], ["C", 0.0, 0.3333, 0.3703], ["H", 0.1667, 0.6667, 0.3466], ["H", 0.3333, 0.0, 0.3466], ["H", 0.1667, 0.1667, 0.3466], ["H", 0.3333, 0.5, 0.3466], ["H", 0.5, 0.8333, 0.3466], ["H", 0.5, 0.3333, 0.3466], ["H", 0.6667, 0.6667, 0.3466], ["H", 0.8333, 0.0, 0.3466], ["H", 0.6667, 0.1667, 0.3466], ["H", 0.8333, 0.5, 0.3466], ["H", 0.0, 0.8333, 0.3466], ["H", 0.0, 0.3333, 0.3466], ["Si", 0.9968, 0.5006, 0.999], ["Si", 0.1628, 0.8318, 0.9993], ["Si", 0.9973, 0.999, 0.9995], ["Si", 0.1683, 0.3437, 0.0008], ["Si", 0.3358, 0.6694, 0.0012], ["Si", 0.3311, 0.1679, 0.9971], ["Si", 0.4981, 0.5013, 0.9994], ["Si", 0.6652, 0.8321, 0.9999], ["Si", 0.5065, 0.0024, 0.0001], ["Si", 0.6668, 0.3333, 0.9984], ["Si", 0.8293, 0.6653, 0.9991], ["Si", 0.8383, 0.1702, 1.0], ["C", 0.165, 0.6668, 0.0132], ["C", 0.3336, 0.0005, 0.0118], ["C", 0.1652, 0.1697, 0.0122], ["C", 0.3356, 0.5034, 0.0149], ["C", 0.5016, 0.8351, 0.0144], ["C", 0.4987, 0.3329, 0.0121], ["C", 0.666, 0.6665, 0.0136], ["C", 0.8324, 0.9997, 0.0136], ["C", 0.67, 0.1699, 0.0136], ["C", 0.8319, 0.5011, 0.0129], ["C", 0.9974, 0.8324, 0.0132], ["C", 0.0001, 0.3378, 0.0142], ["Si", 0.1659, 0.6664, 0.0555], ["Si", 0.3334, 0.0002, 0.0549], ["Si", 0.1665, 0.1674, 0.0551], ["Si", 0.334, 0.5005, 0.0562], ["Si", 0.5005, 0.8336, 0.056], ["Si", 0.4995, 0.3328, 0.0548], ["Si", 0.6667, 0.6666, 0.0556], ["Si", 0.833, 0.9997, 0.0556], ["Si", 0.6674, 0.1675, 0.0555], ["Si", 0.833, 0.5001, 0.0553], ["Si", 0.9991, 0.8328, 0.0555], ["Si", 0.9997, 0.3343, 0.0559], ["C", 0.1667, 0.5, 0.0697], ["C", 0.3333, 0.8333, 0.0697], ["C", 0.1667, 1.0, 0.0697], ["C", 0.3333, 0.3333, 0.0697], ["C", 0.5, 0.6667, 0.0697], ["C", 0.5, 0.1667, 0.0697], ["C", 0.6667, 0.5, 0.0697], ["C", 0.8333, 0.8333, 0.0697], ["C", 0.6667, 1.0, 0.0697], ["C", 0.8333, 0.3333, 0.0697], ["C", 0.0, 0.6667, 0.0697], ["C", 0.0, 0.1667, 0.0697], ["Si", 0.1667, 0.5, 0.1117], ["Si", 0.3333, 0.8333, 0.1117], ["Si", 0.1667, 1.0, 0.1117], ["Si", 0.3333, 0.3333, 0.1117], ["Si", 0.5, 0.6667, 0.1117], ["Si", 0.5, 0.1667, 0.1117], ["Si", 0.6667, 0.5, 0.1117], ["Si", 0.8333, 0.8333, 0.1117], ["Si", 0.6667, 1.0, 0.1117], ["Si", 0.8333, 0.3333, 0.1117], ["Si", 0.0, 0.6667, 0.1117], ["Si", 0.0, 0.1667, 0.1117], ["C", 0.1667, 0.6667, 0.1256], ["C", 0.3333, 0.0, 0.1256], ["C", 0.1667, 0.1667, 0.1256], ["C", 0.3333, 0.5, 0.1256], ["C", 0.5, 0.8333, 0.1256], ["C", 0.5, 0.3333, 0.1256], ["C", 0.6667, 0.6667, 0.1256], ["C", 0.8333, 0.0, 0.1256], ["C", 0.6667, 0.1667, 0.1256], ["C", 0.8333, 0.5, 0.1256], ["C", 0.0, 0.8333, 0.1256], ["C", 0.0, 0.3333, 0.1256], ["Si", 0.1667, 0.6667, 0.1675], ["Si", 0.3333, 0.0, 0.1675], ["Si", 0.1667, 0.1667, 0.1675], ["Si", 0.3333, 0.5, 0.1675], ["Si", 0.5, 0.8333, 0.1675], ["Si", 0.5, 0.3333, 0.1675], ["Si", 0.6667, 0.6667, 0.1675], ["Si", 0.8333, 0.0, 0.1675], ["Si", 0.6667, 0.1667, 0.1675], ["Si", 0.8333, 0.5, 0.1675], ["Si", 0.0, 0.8333, 0.1675], ["Si", 0.0, 0.3333, 0.1675], ["C", 1.0, 0.5, 0.1813], ["C", 0.1667, 0.8333, 0.1813], ["C", 0.0, 0.0, 0.1813], ["C", 0.1667, 0.3333, 0.1813], ["C", 0.3333, 0.6667, 0.1813], ["C", 0.3333, 0.1667, 0.1813], ["C", 0.5, 0.5, 0.1813], ["C", 0.6667, 0.8333, 0.1813], ["C", 0.5, 1.0, 0.1813], ["C", 0.6667, 0.3333, 0.1813], ["C", 0.8333, 0.6667, 0.1813], ["C", 0.8333, 0.1667, 0.1813], ["Si", 1.0, 0.5, 0.2233], ["Si", 0.1667, 0.8333, 0.2233], ["Si", 0.0, 0.0, 0.2233], ["Si", 0.1667, 0.3333, 0.2233], ["Si", 0.3333, 0.6667, 0.2233], ["Si", 0.3333, 0.1667, 0.2233], ["Si", 0.5, 0.5, 0.2233], ["Si", 0.6667, 0.8333, 0.2233], ["Si", 0.5, 1.0, 0.2233], ["Si", 0.6667, 0.3333, 0.2233], ["Si", 0.8333, 0.6667, 0.2233], ["Si", 0.8333, 0.1667, 0.2233], ["C", 0.1667, 0.6667, 0.2373], ["C", 0.3333, 0.0, 0.2373], ["C", 0.1667, 0.1667, 0.2373], ["C", 0.3333, 0.5, 0.2373], ["C", 0.5, 0.8333, 0.2373], ["C", 0.5, 0.3333, 0.2373], ["C", 0.6667, 0.6667, 0.2373], ["C", 0.8333, 0.0, 0.2373], ["C", 0.6667, 0.1667, 0.2373], ["C", 0.8333, 0.5, 0.2373], ["C", 0.0, 0.8333, 0.2373], ["C", 0.0, 0.3333, 0.2373], ["H", 0.1667, 0.6667, 0.261], ["H", 0.3333, 0.0, 0.261], ["H", 0.1667, 0.1667, 0.261], ["H", 0.3333, 0.5, 0.261], ["H", 0.5, 0.8333, 0.261], ["H", 0.5, 0.3333, 0.261], ["H", 0.6667, 0.6667, 0.261], ["H", 0.8333, 0.0, 0.261], ["H", 0.6667, 0.1667, 0.261], ["H", 0.8333, 0.5, 0.261], ["H", 0.0, 0.8333, 0.261], ["H", 0.0, 0.3333, 0.261], ["O", 0.9944, 0.4907, 0.644], ["O", 0.13, 0.4047, 0.7881], ["O", 0.9565, 0.6516, 0.9075], ["Zr", 0.4823, 0.2692, 0.8035], ["Zr", 0.3275, 0.0002, 0.6712], ["Nd", 0.0424, 0.1343, 0.682], ["O", 0.0418, 0.6461, 0.8007], ["O", 0.2717, 0.734, 0.9111], ["O", 0.1592, 0.407, 0.9071], ["O", 0.5517, 0.0476, 0.7527], ["O", 0.0109, 0.9396, 0.8392], ["O", 0.6212, 0.6031, 0.697], ["O", 0.7589, 0.6783, 0.7615], ["O", 0.6022, 0.1685, 0.8104], ["O", 0.4802, 0.1815, 0.7022], ["O", 0.8153, 0.8317, 0.9139], ["Zr", 0.794, 0.7661, 0.6761], ["Nd", 0.8083, 0.9079, 0.8642], ["O", 0.9957, 0.5063, 0.9613], ["O", 0.3374, 0.6728, 0.9651], ["O", 0.5796, 0.7819, 0.7486], ["Nd", 0.6563, 0.1709, 0.86], ["O", 0.8223, 0.6617, 0.9613], ["Nd", 0.5098, 0.5165, 0.856], ["O", 0.4782, 0.2676, 0.8507], ["Nd", 0.5113, 0.5325, 0.7511], ["Zr", 0.5426, 0.3848, 0.6794], ["O", 0.7836, 0.9445, 0.6984], ["Nd", 0.2966, 0.5086, 0.6775], ["O", 0.4985, 0.4649, 0.804], ["Zr", 0.0285, 0.3086, 0.8701], ["O", 0.3621, 0.1732, 0.6449], ["O", 0.3178, 0.159, 0.9607], ["O", 0.6415, 0.4975, 0.9098], ["Zr", 0.0701, 0.3705, 0.7417], ["Zr", 0.1934, 0.5883, 0.8128], ["O", 0.0326, 0.354, 0.6959], ["O", 0.8344, 0.9923, 0.7796], ["Zr", 0.7934, 0.4569, 0.9269], ["O", 0.7485, 0.6695, 0.8511], ["O", 0.5075, 0.0122, 0.6425], ["Nd", 0.3504, 0.9806, 0.9334], ["O", 0.375, 0.3637, 0.7065], ["Zr", 0.3977, 0.7885, 0.8734], ["Nd", 0.3622, 0.8051, 0.7409], ["Nd", 0.2777, 0.1185, 0.7387], ["O", 0.3397, 0.6718, 0.6438], ["O", 0.2708, 0.1382, 0.7979], ["Nd", 0.1276, 0.1928, 0.9331], ["O", 0.662, 0.8245, 0.9632], ["O", 0.7418, 0.423, 0.7001], ["O", 0.6791, 0.3383, 0.9621], ["O", 0.1815, 0.8586, 0.7443], ["Zr", 0.9845, 0.8218, 0.9322], ["O", 0.9691, 0.9692, 0.6454], ["O", 0.8206, 0.1636, 0.6456], ["O", 0.8076, 0.3254, 0.8975], ["O", 0.2496, 0.8421, 0.8547], ["Zr", 0.18, 0.5563, 0.9373], ["O", 0.876, 0.1585, 0.8402], ["O", 0.5942, 0.9191, 0.8482], ["O", 0.1736, 0.3734, 0.9649], ["Zr", 0.8498, 0.3512, 0.6723], ["Nd", 0.0508, 0.1564, 0.8048], ["O", 0.8256, 0.6572, 0.6443], ["O", 0.1466, 0.8254, 0.9623], ["O", 0.3467, 0.6167, 0.8463], ["Nd", 0.2354, 0.0596, 0.8569], ["O", 0.188, 0.0386, 0.6935], ["O", 0.3638, 0.7544, 0.7915], ["O", 0.9101, 0.8054, 0.7138], ["Nd", 0.9767, 0.6809, 0.8491], ["Nd", 0.6051, 0.9575, 0.7961], ["O", 0.0875, 0.1883, 0.7421], ["O", 0.1707, 0.2584, 0.8524], ["O", 0.7274, 0.164, 0.6986], ["O", 0.8846, 0.3848, 0.747], ["O", 0.9941, 0.9882, 0.9627], ["Zr", 0.6568, 0.241, 0.7332], ["O", 0.924, 0.1217, 0.8988], ["O", 0.5262, 0.005, 0.964], ["O", 0.6652, 0.835, 0.6458], ["Zr", 0.7894, 0.8664, 0.7432], ["O", 0.5201, 0.0067, 0.8974], ["O", 0.1624, 0.3173, 0.6455], ["Zr", 0.6196, 0.6528, 0.9317], ["O", 0.4852, 0.4807, 0.6453], ["O", 0.1847, 0.8509, 0.644], ["Nd", 0.7158, 0.0191, 0.9315], ["O", 0.4979, 0.5137, 0.9633], ["O", 0.5262, 0.7001, 0.8973], ["Nd", 0.956, 0.6571, 0.7516], ["O", 0.2592, 0.5508, 0.731], ["O", 0.858, 0.1744, 0.9641], ["O", 0.0439, 0.4902, 0.8495], ["O", 0.53, 0.3104, 0.7574], ["O", 0.6746, 0.3363, 0.645], ["Zr", 0.633, 0.9803, 0.6735], ["O", 0.1526, 0.9946, 0.9077], ["O", 0.4372, 0.896, 0.6931]]}, "definitions": "The barrier for holes is the channel's valence edge less the insulator's, and that for electrons is the insulator's conduction edge less the channel's. By our own rule, the glass's valence edge passes over one filled level for every 20 anions, which in oxides usually puts it 0.2 to 0.7 eV under the highest, and with nitrogen can put it further. Its conduction edge passes over up to as many empty levels that are spread over fewer than ten atoms.", "run_times": ["r²SCAN and HSE06 on the channel's crystal in our DFT code (8 atoms): 8 s on 16 vCPUs (Intel Xeon).", "melt, quench and vibrations of the glass with PET-MAD, 6 runs (99 atoms): 1,212 to 2,314 s each on 4 vCPUs (AMD EPYC, Intel Xeon).", "r²SCAN relaxation of the glass in our DFT code, 6 runs (99 atoms): 131 to 801 s each on 16 vCPUs (AMD EPYC, Intel Xeon).", "levels of the glass in our DFT code, once with HSE06 and twice with dielectric-dependent PBE0, 6 runs (99 atoms): 216 to 398 s each on 16 vCPUs (AMD EPYC).", "melt and quench of the insulator on the channel with PET-MAD, 10 runs (268 atoms): 650 to 2,106 s each on 16 vCPUs (AMD EPYC, Intel Xeon).", "r²SCAN relaxation of the stack in our DFT code, 10 runs (364 atoms): 235 to 566 s each on 16 vCPUs (AMD EPYC, Intel Xeon)."]}